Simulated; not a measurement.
{"formula": "Bi2Cr3O8", "space_group": "P6_3mc", "property": "Bader charges", "method": {"name": "r²SCAN+U (U = 1 eV on Cr), with Bader's analysis of the density", "program": "our DFT code", "known_error": "In our tests on over 100 crystals, our DFT code's and VASP's mean charges of an element differed by 0.01 e in the median, and by about 0.3 e at most, in perchlorates, where our DFT code's match a calculation with all the electrons."}, "notes": ["Sites are numbered by element in the order of the structure's list, and are given only where an element's atoms differ by 0.05 e or more.", "A Bader charge is not an oxidation state: in a salt it's usually smaller, and in an alloy it also counts how the atoms share the space.", "Our own script averages the atoms' charges, and gives any maximum of the density on a bond between two like atoms of a non-metal or metalloid to those atoms.", "Electrons between the atoms, as in an electride, count as an atom's unless the density has a maximum there.", "The values leave out spin–orbit coupling.", "The remaining notes are on the crystal's structure and ground state.", "r²SCAN+U can choose the wrong magnetic order, or give one to a crystal that really has none."], "caution": "The crystal's structure or ground state is in some doubt; see the notes after the results.", "structure": {"cell": {"a": 5.926, "c": 11.768}, "sites": [["Bi", "2b", "1/3", "2/3", 0], ["Bi", "2b", "1/3", "2/3", 0.3594], ["Cr", "6c", 0.1656, 0.8344, 0.678], ["O", "2a", 0, 0, 0.0985], ["O", "2b", "1/3", "2/3", 0.7571], ["O", "6c", 0.1579, 0.8421, 0.2672], ["O", "6c", 0.4887, 0.5113, 0.5858]], "relaxed_in": "r²SCAN+U (U = 1 eV on Cr)", "starting_structure": "a calculated one from the Alexandria database"}, "values": {"mean_charges_e": {"Bi": 1.88, "Cr": 1.95, "O": -1.2}, "charges_of_unlike_sites_e": {"O1": -1.16, "O2": -1.2, "O3": -1.2, "O4": -1.21}, "mean_basin_volumes_Å3": {"Bi": 22.9, "Cr": 7.5, "O": 13.8}}, "ground_state": {"method": "r²SCAN+U", "program": "our DFT code", "energy_above_hull_meV_per_atom": 91, "magnetic_order": "ferromagnetic", "kind_of_order_is_decided_in_this_method": false}, "notes_on_the_results": {"notes": ["The remaining notes are on the crystal's structure and ground state.", "The magnetic order is undecided, since the lowest states are too close to rank with confidence.", "The ground state's Fermi level lies about 0.3 eV below a gap of about 1.6 eV, with 2 holes between them for every 26 atoms.", "The crystal comes out as a metal with its U, which suits insulators: a U favours moments, and an order of charges or orbitals that would open a gap can be missed."]}, "run_times": {"this_property": ["Our DFT code, r²SCAN+U single point with Bader charges (26 atoms, 486 k-points, spin-polarised): 99 s on 16 vCPUs (AMD EPYC)."]}}